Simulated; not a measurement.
{"formula": "Rb3Tl2US6", "space_group": "C2/m", "property": "electric field gradients and quadrupole couplings", "method": {"name": "r²SCAN+rVV10", "program": "dft", "known_error": "In our tests on 74 crystals, none a known magnet or with a U, 83 quadrupole couplings lay typically 10% from the measured ones, but small ones can be far off, and in four salts with nearly degenerate d orbitals Fe's Mössbauer splittings were mostly 1.6 to 3 times too large."}, "notes": ["The gradients are for atoms at rest. Vzz is the tensor's principal value of largest size. A coupling is the size of eQVzz/h, for the isotope's tabulated quadrupole moment Q (Stone, IAEA, INDC(NDS)-0833, 2021). A site's number counts its element's sites in the structure's order.", "Spin–orbit coupling is left out, which can move the gradients at and beside Tl and U. In our tests it moved some heavy elements' by next to nothing, and Bi's in Bi₂Se₃ by over half.", "We haven't compared a gradient at Tl with measurement, so the known error doesn't cover it.", "The gradients are those of the magnetic state, whose order, uneven filling of the orbitals or slight distortion can give a site a gradient or an asymmetry that the structure's symmetry forbids. Where it makes a site's atoms differ, the largest is given. An NQR line leaves out the hyperfine field of that order, which would split it.", "The remaining notes are on the crystal's structure and ground state.", "A partly filled 5f shell has several states in r²SCAN, and a calculation can end in one that is up to 0.1 eV per atom above the lowest, with another gap and another ranking of the magnetic orders.", "The ground state's moments on uranium are the spins alone, without the orbital moments that spin–orbit coupling brings. The real moments on uranium, and their order, may be quite different, or they may vanish.", "r²SCAN puts the filled 5f levels of uranium too high and the empty ones too low, which can close a gap, and then makes its magnetic order unreliable."], "caution": "Some of these results are doubtful; see the notes after them.", "structure": {"cell": {"a": 7.384, "b": 12.66, "c": 7.751, "beta": 107.84}, "sites": [["Rb", "2a", 0, 0, 0], ["Rb", "4g", 0, 0.3169, 0], ["Tl", "4h", 0, 0.1634, 0.5], ["U", "2d", 0, 0.5, 0.5], ["S", "4i", 0.2825, 0, 0.7061], ["S", "8j", 0.2107, 0.3542, 0.6964]], "relaxed_in": "r²SCAN+rVV10", "starting_structure": "a calculated one from the Alexandria database"}, "values": {"sites": {"Rb1": {"Vzz_1e21_V_per_m2": -7.35, "asymmetry": 0.06, "Vzz_axis": "at 35° to its shortest bond (to S)", "isotope": "87Rb", "quadrupole_coupling_size_MHz": 23.7, "highest_NQR_line_MHz": 11.9}, "Rb2": {"Vzz_1e21_V_per_m2": -5.2, "asymmetry": 0.19, "Vzz_axis": "at 33° to its shortest bond (to S)", "isotope": "87Rb", "quadrupole_coupling_size_MHz": 16.8, "highest_NQR_line_MHz": 8.44}, "Tl": {"Vzz_1e21_V_per_m2": -3.24, "asymmetry": 0.68}, "U": {"Vzz_1e21_V_per_m2": null}, "S1": {"Vzz_1e21_V_per_m2": -3.15, "asymmetry": 0.33, "isotope": "33S", "quadrupole_coupling_size_MHz": 5.28, "highest_NQR_line_MHz": 2.69}, "S2": {"Vzz_1e21_V_per_m2": -3.15, "asymmetry": 0.3, "isotope": "33S", "quadrupole_coupling_size_MHz": 5.28, "highest_NQR_line_MHz": 2.68}}}, "ground_state": {"method": "r²SCAN+rVV10", "program": "dft", "energy_above_hull_meV_per_atom": 60, "magnetic_order": "ferromagnetic", "kind_of_order_is_decided_in_this_method": false}, "notes_on_the_results": {"notes": ["In 10²¹ V/m², Vzz comes out as +6.2 (asymmetry 0.26) at U. That isn't given as a value, since the f shell may be partly filled, and this calculation can't be relied on for which of its orbitals are filled.", "At Tl, S1 and S2, a coarser mesh of k-points may change the gradient by up to a quarter, or by 0.04 × 10²¹ V/m² where it is small.", "The remaining notes are on the crystal's structure and ground state.", "The magnetic order is undecided, since the lowest states are too close to rank with confidence. DFT often gives a metal weak moments that the real one lacks, so this one's may not be real.", "Spin–orbit coupling takes the ground state's density of states at the Fermi level from 0.24 to 0.31 per eV per atom."]}, "run_times": {"this_property": ["r²SCAN+rVV10 single point with electric field gradients, 2 runs (12 atoms, spin-polarised): 36 s (256 k-points) and 2.4 min (525 k-points) on 16 vCPUs."]}}